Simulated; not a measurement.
{"formula": "Cu2Au3Al", "space_group": "Cmmm", "property": "Mössbauer parameters", "of": {"nucleus": "197Au"}, "method": {"name": "r²SCAN", "program": "dft", "known_error": "Those of linear gold(I) were 11 to 38% too small, and those of square-planar gold(III) up to 1.9 mm/s off, most of all where the measured one is near zero."}, "notes": ["Spin–orbit coupling is left out, which can move the gradients at and beside Au. In our tests it moved some heavy elements' by next to nothing, and Bi's in Bi₂Se₃ by over half."], "caution": "Some of these results are doubtful; see the notes after them.", "structure": {"cell": {"a": 4.402, "b": 13.225, "c": 6.149}, "sites": [["Cu", "2a", 0, 0, 0], ["Cu", "2d", 0, 0, 0.5], ["Cu", "4i", 0, 0.3337, 0], ["Au", "4l", 0, 0.5, 0.2465], ["Au", "8n", 0, 0.1684, 0.2518], ["Al", "4j", 0, 0.3388, 0.5]], "relaxed_in": "r²SCAN", "starting_structure": "a calculated one from the Alexandria database"}, "values": {"sites": {"Au1": {"isomer_shift_mm_per_s": null, "quadrupole_splitting_mm_per_s": 0.39, "Vzz_1e21_V_per_m2": 3.69, "asymmetry": 0.21, "Vzz_axis": "along b"}, "Au2": {"isomer_shift_mm_per_s": null, "quadrupole_splitting_mm_per_s": -0.4, "Vzz_1e21_V_per_m2": -3.73, "asymmetry": 0.25, "Vzz_axis": "towards a neighbouring Cu"}}}, "ground_state": {"method": "r²SCAN", "program": "dft", "energy_above_hull_meV_per_atom": 6, "magnetic_order": "none"}, "notes_on_the_results": {"notes": ["The parameters are for atoms at rest. Velocities are for the γ ray of 77.3 keV. The splitting has the sign of eQVzz, for the ground level's tabulated quadrupole moment Q of +547 mb (Stone, IAEA, INDC(NDS)-0833, 2021). A site's number counts its element's sites in the structure's order.", "At Au1 the isomer shift comes out as +2.16 mm/s.", "At Au1, a coarser mesh of k-points changes the quadrupole splitting by 0.06 mm/s.", "At Au2 the isomer shift comes out as +2.22 mm/s.", "At Au2, a coarser mesh of k-points changes the quadrupole splitting by 0.03 mm/s.", "By Löwdin's projections in the DFT code, Au1's d orbitals hold 9.71 electrons, and dxy + dx²−y² − (dxz + dyz)/2 − dz² is +0.04, with z along the axis of Vzz; Au2's d orbitals hold 9.69 electrons, and dxy + dx²−y² − (dxz + dyz)/2 − dz² is −0.03, with z along the axis of Vzz. These counts move charge from anions to cations, so they compare only between sites with like neighbours, and to about 0.03 electron. A positive imbalance makes Vzz more positive, but uneven p orbitals, which aren't counted, often outweigh it.", "The isomer shift is against a source in Pt, from the density at the nucleus by a straight line that is fitted to the measured shifts of 12 sites. It misses those by nearly a fifth of their range, so the shift isn't given as a value."]}, "run_times": {"this_property": ["r²SCAN single point with electric field gradients (12 atoms, 1,050 k-points): 1.9 min on 4 vCPUs (Intel Xeon).", "r²SCAN single point with electric field gradients on a coarser k-mesh as a check (12 atoms, 480 k-points): 25 s on 4 vCPUs (Intel Xeon).", "r²SCAN single point (12 atoms, 480 k-points): 65 s on 4 vCPUs (AMD EPYC).", "Together these used 13 vCPU-minutes."]}}